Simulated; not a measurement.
{"material": "amorphous SiZrO₄ on GaN", "family": "amorphous insulators on GaN and silicon carbide", "design": {"channel": "GaN", "host": "Zr", "guest": "Si", "share": 0.5, "nitrogen": 0}, "what": "one cell of amorphous SiZrO₄", "formula": "Zr18O72Si18", "method": "Quenched from the melt with the learned potential PET-MAD, which also gave the vibrations, and relaxed with its cell in r²SCAN (our DFT code). The gap with vibrations is from one snapshot, so its difference from the gap at rest is noisy. A gap is at Γ. It passes over one filled level for every 20 anions, and up to as many empty ones that are spread over fewer than ten atoms. The optical permittivity is from r²SCAN in VASP.", "check_against_measurements": {"summary": "Barriers for holes were compared with 18 photoemission values from three groups, mostly of simple oxides on GaN. A change of insulator within one group's values was 0.63 eV off, against 1.03 eV for predicting no change, but among the metal oxides alone it was hardly better than predicting no change. Barriers for electrons failed the same check (1.6 eV off, no better than no change), and oxynitrides, the interface's own dipole and the other properties are unchecked.", "properties": {"barrier for holes": {"bar": "missed, with an error in a change of 0.63 eV, where 0.5 was allowed and predicting no change gives 1.03", "least_change_taken_as_resolved": "0.65 eV"}}, "failed": {"barrier for electrons": "an error in a change of 1.63 eV, against a bar of 0.50 and 1.60 for predicting no change"}}, "known_limit": "Against 12 measured cases on GaN and SiC, ten of this method's conduction edges were within about 0.8 eV, as often high as low. MgO's was about 3 eV too low, and that of an oxide of Al and Ti 1.5 eV too high. So a change in the barrier for electrons between insulators was no better than predicting none.", "caveats": ["By our own rule, a cell is partly crystallised if its cations' strongest Bragg peak is over half a perfect crystal's. Glassy ones have 0.15 to 0.4 of it, and some lie between.", "The hybrid's gaps of these glasses can miss those of real films by about 2 eV either way. Silica's is 9.9 eV against a measured 8.9 (Afanas'ev and Stesmans, 2000), and MgO's barriers on GaN are 2.3 eV for holes and 0.1 for electrons, against a measured 1.2 and 2.8 (Supardan and colleagues, 2019)."], "quench_ps": 13.8, "partly_crystallised": false, "density_g_cm3": 3.43, "optical_permittivity_zz": 2.902, "gap_ev": {"r2scan": 4.677, "hse06": 5.825, "dielectric_dependent_pbe0": 7.557, "dielectric_dependent_pbe0_with_vibrations": 7.346}, "cations": {"Si": {"anions_around": 4.0, "median_bond_angstrom": 1.625}, "Zr": {"anions_around": 5.944, "median_bond_angstrom": 2.101}}, "largest_force_left_ev_angstrom": 0.059, "structure_from_learned_potential": {"lattice_angstrom": [[11.76, 0.0, 0.0], [0.0, 11.76, 0.0], [0.0, 0.0, 11.76]], "sites_fractional": [["Zr", 0.514, 0.9166, 0.1074], ["O", 0.0103, 0.8006, 0.3015], ["O", 0.448, 0.0449, 0.9929], ["Zr", 0.1412, 0.3962, 0.6364], ["Si", 0.7538, 0.6556, 0.0074], ["Zr", 0.6295, 0.6244, 0.2739], ["O", 0.6668, 0.6263, 0.1086], ["Zr", 0.3315, 0.808, 0.5839], ["Si", 0.2898, 0.1588, 0.5116], ["O", 0.3986, 0.259, 0.8], ["Si", 0.7623, 0.219, 0.8938], ["O", 0.7691, 0.9556, 0.6976], ["O", 0.8633, 0.1443, 0.8272], ["Si", 0.9889, 0.0343, 0.0421], ["Si", 0.0956, 0.9737, 0.5664], ["Si", 0.4833, 0.0511, 0.6405], ["Zr", 0.4299, 0.3459, 0.6235], ["O", 0.594, 0.6108, 0.475], ["Si", 0.3962, 0.7522, 0.3057], ["O", 0.5216, 0.0589, 0.7737], ["O", 0.118, 0.5523, 0.5831], ["O", 0.825, 0.3104, 0.4254], ["O", 0.348, 0.1392, 0.3905], ["Zr", 0.1621, 0.2283, 0.0986], ["O", 0.0032, 0.4409, 0.3821], ["O", 0.9818, 0.9419, 0.94], ["Si", 0.6429, 0.3651, 0.71], ["O", 0.7629, 0.4311, 0.722], ["O", 0.409, 0.1587, 0.5922], ["O", 0.0608, 0.4394, 0.7978], ["O", 0.8875, 0.3815, 0.1985], ["O", 0.836, 0.512, 0.5138], ["O", 0.4245, 0.9933, 0.2269], ["O", 0.3865, 0.6417, 0.577], ["Zr", 0.9964, 0.2813, 0.8667], ["O", 0.7286, 0.8433, 0.5098], ["O", 0.6472, 0.4573, 0.2792], ["O", 0.3894, 0.8216, 0.4256], ["O", 0.0832, 0.3722, 0.9912], ["Si", 0.4594, 0.576, 0.477], ["O", 0.9153, 0.5953, 0.7324], ["O", 0.1096, 0.3382, 0.2148], ["O", 0.6557, 0.2716, 0.8161], ["O", 0.1672, 0.6822, 0.7781], ["Zr", 0.7516, 0.3259, 0.2782], ["O", 0.8451, 0.3199, 0.9362], ["O", 0.6655, 0.9672, 0.1321], ["O", 0.8667, 0.0598, 0.0959], ["O", 0.8744, 0.6782, 0.0722], ["Si", 0.0039, 0.6405, 0.0886], ["O", 0.2321, 0.8676, 0.9271], ["O", 0.8142, 0.9728, 0.2964], ["Si", 0.9122, 0.4018, 0.4814], ["O", 0.2768, 0.1537, 0.1871], ["O", 0.0871, 0.006, 0.1316], ["Zr", 0.5157, 0.1652, 0.9032], ["O", 0.4806, 0.611, 0.8624], ["O", 0.5319, 0.4443, 0.7262], ["O", 0.219, 0.9756, 0.3161], ["O", 0.5097, 0.7738, 0.2253], ["O", 0.2737, 0.2444, 0.9726], ["O", 0.7632, 0.6949, 0.3488], ["Si", 0.3182, 0.0622, 0.2796], ["O", 0.491, 0.8435, 0.9449], ["O", 0.2812, 0.7614, 0.234], ["O", 0.4376, 0.4431, 0.486], ["O", 0.9851, 0.3462, 0.5845], ["O", 0.2528, 0.2872, 0.544], ["Zr", 0.0956, 0.7817, 0.9008], ["Zr", 0.3674, 0.9293, 0.8493], ["Zr", 0.7558, 0.6568, 0.5266], ["Zr", 0.3346, 0.5939, 0.7845], ["O", 0.3021, 0.4502, 0.6948], ["O", 0.919, 0.7349, 0.5305], ["Si", 0.0095, 0.4267, 0.2453], ["Zr", 0.577, 0.7396, 0.8259], ["O", 0.6746, 0.1506, 0.974], ["Si", 0.7647, 0.0444, 0.1905], ["O", 0.7095, 0.7627, 0.9334], ["Si", 0.6703, 0.9119, 0.6123], ["O", 0.5992, 0.2887, 0.6057], ["O", 0.0805, 0.7562, 0.0814], ["O", 0.0371, 0.157, 0.988], ["Si", 0.2723, 0.2088, 0.8391], ["O", 0.0434, 0.5943, 0.9605], ["O", 0.3832, 0.9567, 0.6496], ["Si", 0.7908, 0.5579, 0.7723], ["O", 0.0389, 0.0221, 0.6832], ["O", 0.1951, 0.0657, 0.5384], ["O", 0.4294, 0.6194, 0.345], ["O", 0.2499, 0.5187, 0.9168], ["O", 0.1587, 0.8462, 0.5847], ["O", 0.7177, 0.169, 0.2251], ["O", 0.7717, 0.5569, 0.9096], ["Zr", 0.032, 0.6818, 0.6486], ["O", 0.704, 0.647, 0.7087], ["O", 0.1571, 0.2515, 0.7736], ["O", 0.9841, 0.8128, 0.7705], ["Zr", 0.9132, 0.9722, 0.7767], ["Zr", 0.8838, 0.8572, 0.3972], ["Si", 0.1191, 0.4846, 0.9166], ["O", 0.5914, 0.0178, 0.5646], ["O", 0.2804, 0.0734, 0.8249], ["O", 0.9936, 0.9614, 0.4771], ["O", 0.5811, 0.8343, 0.6824], ["O", 0.3723, 0.7736, 0.7561], ["O", 0.0338, 0.5516, 0.1861], ["Zr", 0.1396, 0.8603, 0.2224]]}, "structure_after_r2scan": {"lattice_angstrom": [[11.377, 0.058, 0.161], [0.058, 11.897, 0.107], [0.161, 0.107, 11.804]], "sites_fractional": [["Zr", 0.5199, 0.9139, 0.1069], ["O", 0.0208, 0.8111, 0.2922], ["O", 0.4308, 0.0342, 0.9965], ["Zr", 0.1349, 0.4011, 0.6304], ["Si", 0.7597, 0.6592, 0.0035], ["Zr", 0.6398, 0.63, 0.2734], ["O", 0.6684, 0.6314, 0.1061], ["Zr", 0.3524, 0.8108, 0.5968], ["Si", 0.2902, 0.1597, 0.5081], ["O", 0.3883, 0.2549, 0.7817], ["Si", 0.7421, 0.2175, 0.902], ["O", 0.754, 0.9273, 0.7126], ["O", 0.841, 0.1397, 0.8311], ["Si", 0.9879, 0.0417, 0.0339], ["Si", 0.0975, 0.9714, 0.5716], ["Si", 0.484, 0.0573, 0.6507], ["Zr", 0.4242, 0.3444, 0.616], ["O", 0.5973, 0.6186, 0.4697], ["Si", 0.4027, 0.7608, 0.312], ["O", 0.5188, 0.0665, 0.7828], ["O", 0.117, 0.5549, 0.5733], ["O", 0.8131, 0.3064, 0.4294], ["O", 0.3497, 0.1432, 0.3856], ["Zr", 0.1625, 0.2163, 0.0924], ["O", 0.0044, 0.424, 0.3833], ["O", 0.9716, 0.9403, 0.9475], ["Si", 0.631, 0.3747, 0.7235], ["O", 0.7563, 0.4362, 0.7318], ["O", 0.4121, 0.1583, 0.586], ["O", 0.0588, 0.4402, 0.7974], ["O", 0.88, 0.3776, 0.2038], ["O", 0.8314, 0.5082, 0.5109], ["O", 0.4369, 0.9969, 0.2291], ["O", 0.3923, 0.6403, 0.5857], ["Zr", 0.9837, 0.2845, 0.8626], ["O", 0.7342, 0.8473, 0.5055], ["O", 0.6433, 0.4639, 0.283], ["O", 0.3927, 0.8265, 0.4314], ["O", 0.0863, 0.362, 0.9856], ["Si", 0.4605, 0.5796, 0.4772], ["O", 0.9198, 0.5967, 0.7233], ["O", 0.1059, 0.3228, 0.2088], ["O", 0.6345, 0.2828, 0.8309], ["O", 0.175, 0.6746, 0.7777], ["Zr", 0.7383, 0.3238, 0.2839], ["O", 0.8308, 0.3131, 0.9435], ["O", 0.6748, 0.9669, 0.1277], ["O", 0.8699, 0.0779, 0.1006], ["O", 0.8828, 0.6765, 0.0688], ["Si", 0.0133, 0.6324, 0.0928], ["O", 0.2259, 0.8648, 0.9338], ["O", 0.817, 0.9784, 0.2964], ["Si", 0.9043, 0.3937, 0.4829], ["O", 0.2934, 0.1624, 0.1785], ["O", 0.0978, 0.0257, 0.1175], ["Zr", 0.4857, 0.1701, 0.9151], ["O", 0.5006, 0.6123, 0.8675], ["O", 0.5123, 0.453, 0.7287], ["O", 0.2174, 0.9863, 0.3039], ["O", 0.525, 0.7785, 0.2355], ["O", 0.2855, 0.2343, 0.9621], ["O", 0.7767, 0.6973, 0.3471], ["Si", 0.3251, 0.0693, 0.2742], ["O", 0.4984, 0.8454, 0.9451], ["O", 0.2959, 0.7787, 0.2279], ["O", 0.4419, 0.4476, 0.4827], ["O", 0.9733, 0.3433, 0.5911], ["O", 0.2502, 0.287, 0.5392], ["Zr", 0.097, 0.7677, 0.8998], ["Zr", 0.3645, 0.9294, 0.8575], ["Zr", 0.7641, 0.6577, 0.5243], ["Zr", 0.3578, 0.5806, 0.78], ["O", 0.2953, 0.4482, 0.6866], ["O", 0.9283, 0.7345, 0.5248], ["Si", 0.0081, 0.415, 0.2462], ["Zr", 0.5806, 0.7463, 0.8207], ["O", 0.6477, 0.1545, 0.985], ["Si", 0.7629, 0.05, 0.1928], ["O", 0.7202, 0.7655, 0.9266], ["Si", 0.6659, 0.9054, 0.6092], ["O", 0.6, 0.3003, 0.6165], ["O", 0.0925, 0.7455, 0.0839], ["O", 0.0377, 0.1567, 0.9685], ["Si", 0.2614, 0.2043, 0.828], ["O", 0.0567, 0.585, 0.9658], ["O", 0.3825, 0.962, 0.6627], ["Si", 0.7929, 0.5617, 0.7721], ["O", 0.028, 0.016, 0.6854], ["O", 0.1964, 0.0654, 0.5403], ["O", 0.4205, 0.6267, 0.3505], ["O", 0.2635, 0.5025, 0.907], ["O", 0.1677, 0.8478, 0.5943], ["O", 0.7048, 0.1685, 0.2307], ["O", 0.7807, 0.56, 0.9095], ["Zr", 0.0435, 0.6876, 0.6444], ["O", 0.7046, 0.6502, 0.7068], ["O", 0.1454, 0.2495, 0.766], ["O", 0.9838, 0.8094, 0.7767], ["Zr", 0.9016, 0.9652, 0.7861], ["Zr", 0.8903, 0.8617, 0.3943], ["Si", 0.1267, 0.4748, 0.9129], ["O", 0.5972, 0.0222, 0.5741], ["O", 0.2696, 0.0703, 0.8249], ["O", 0.9994, 0.9581, 0.4783], ["O", 0.5629, 0.8217, 0.6569], ["O", 0.3802, 0.7688, 0.7688], ["O", 0.0353, 0.541, 0.1902], ["Zr", 0.1487, 0.8713, 0.2057]]}, "run_times": ["r²SCAN and HSE06 on the channel's crystal in our DFT code (4 atoms): 11 s on 16 vCPUs (Intel Xeon).", "melt, quench and vibrations of the glass with PET-MAD, 6 runs (108 atoms): 3,154 to 3,234 s each on 4 vCPUs (AMD EPYC).", "r²SCAN relaxation of the glass in our DFT code, 6 runs (108 atoms): 109 to 678 s each on 16 vCPUs (AMD EPYC, Intel Xeon).", "levels of the glass in our DFT code, once with HSE06 and twice with dielectric-dependent PBE0, 6 runs (108 atoms): 219 to 726 s each on 16 vCPUs (AMD EPYC, Intel Xeon).", "melt and quench of the insulator on the channel with PET-MAD, 10 runs (291 atoms): 801 to 1,720 s each on 16 vCPUs (AMD EPYC, Intel Xeon).", "r²SCAN relaxation of the stack in our DFT code, 10 runs (381 atoms): 300 to 501 s each on 16 vCPUs (AMD EPYC, Intel Xeon)."]}